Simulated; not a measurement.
{"formula": "Y4GePTe2", "space_group": "P2/m", "property": "plasma frequency and Fermi velocity", "method": {"name": "r²SCAN+rVV10", "program": "The DFT code and BoltzTraP2 26.3.1", "known_error": "In our tests on 28 metals, its plasma frequencies missed the measured ones by 13% in the median and were mostly too high, most of all in the magnets Fe and FeSn, at 1.7 and 2.6 times the measured."}, "notes": ["BoltzTraP2 interpolated the bands from 732 irreducible k-points. The sums over the Fermi surface are at 300 K, without spin–orbit coupling. The plasma frequency is Drude's, unscreened. All electrons are taken to have one mean free path λ, which isn't calculated. Correlations that make electrons heavier are left out."], "values": {"plasma_frequency_eV": 3.41, "rms_fermi_velocity_1e5_m_per_s": 6.55, "resistivity_times_mean_free_path_1e-16_ohm_m2": 28.4, "lowest_plasma_frequency_eV": 2.92, "highest_plasma_frequency_eV": 3.7, "resistivity_times_mean_free_path_along_best_axis_1e-16_ohm_m2": 25.0, "resistivity_times_mean_free_path_along_worst_axis_1e-16_ohm_m2": 35.5}, "structure": {"cell": {"a": 7.228, "b": 4.176, "c": 7.434, "beta": 109.02}, "sites": [["Y", "2m", 0.2621, 0, 0.785], ["Y", "2n", 0.2407, 0.5, 0.2178], ["Ge", "1a", 0, 0, 0], ["P", "1e", 0.5, 0.5, 0], ["Te", "1f", 0, 0.5, 0.5], ["Te", "1g", 0.5, 0, 0.5]], "relaxed_in": "r²SCAN+rVV10", "starting_structure": "a calculated one from the Alexandria database"}, "ground_state": {"method": "r²SCAN+rVV10", "program": "dft", "energy_above_hull_meV_per_atom": 3, "magnetic_order": "none"}, "notes_on_the_results": {"notes": ["The plasma frequency is 3.70 eV along b, 3.58 along a and 2.92 normal to the ab plane, with a root mean square of 3.41. On their own k-mesh, these sums have 0.28 states per eV and atom at the Fermi level.", "The resistivity times λ is 25.0 × 10⁻¹⁶ Ω m² along b, 26.6 at 2° from a and 35.5 at 2° from the normal to the ab plane, with a harmonic mean of 28.4."]}, "run_times": {"this_property": ["r²SCAN+rVV10 single point with band energies, 5 runs (8 atoms, 240 k-points): from 8 s (bands at 104 k-points) to 17 s (bands at 732 k-points) on 16 vCPUs (AMD EPYC), summing to 59 s.", "BoltzTraP2, band interpolation and Boltzmann transport, 3 runs (8 atoms, 2 bands): from 4 s (104 irreducible k-points) to 5 s (732 irreducible k-points) on 4 vCPUs (AMD EPYC), summing to 13 s.", "Together these used 17 vCPU-minutes."]}}